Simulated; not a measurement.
{"formula": "YMg2P2", "space_group": "P-3m1", "property": "plasma frequency and Fermi velocity", "method": {"name": "r²SCAN", "program": "The DFT code and BoltzTraP2 26.3.1", "known_error": "In our tests on 28 metals, its plasma frequencies missed the measured ones by 13% in the median and were mostly too high, most of all in the magnets Fe and FeSn, at 1.7 and 2.6 times the measured."}, "notes": ["BoltzTraP2 interpolated the bands from 656 irreducible k-points. The sums over the Fermi surface are at 300 K, without spin–orbit coupling. The plasma frequency is Drude's, unscreened. All electrons are taken to have one mean free path λ, which isn't calculated. Correlations that make electrons heavier are left out."], "structure": {"cell": {"a": 4.178, "c": 6.769}, "sites": [["Y", "1a", 0, 0, 0], ["Mg", "2d", "1/3", "2/3", 0.3611], ["P", "2d", "1/3", "2/3", 0.752]], "relaxed_in": "r²SCAN", "starting_structure": "a calculated one from the Alexandria database"}, "values": {"plasma_frequency_eV": 3.96, "rms_fermi_velocity_1e5_m_per_s": 6.65, "resistivity_times_mean_free_path_1e-16_ohm_m2": 21.2, "lowest_plasma_frequency_eV": 0.77, "highest_plasma_frequency_eV": 4.82, "resistivity_times_mean_free_path_along_best_axis_1e-16_ohm_m2": 14.3, "resistivity_times_mean_free_path_along_worst_axis_1e-16_ohm_m2": 516}, "ground_state": {"method": "r²SCAN", "program": "dft", "energy_above_hull_meV_per_atom": 77, "magnetic_order": "none"}, "notes_on_the_results": {"notes": ["The plasma frequency is 4.82 eV in the ab plane and 0.77 along c, with a root mean square of 3.96. On their own k-mesh, these sums have 0.28 states per eV and atom at the Fermi level.", "The resistivity times λ is 14.3 × 10⁻¹⁶ Ω m² in the ab plane and 516 along c, with a harmonic mean of 21.2."]}, "run_times": {"this_property": ["r²SCAN single point with band energies, 4 runs (5 atoms, 450 k-points): from 8 s (bands at 94 k-points) to 17 s (bands at 320 k-points) on 4 vCPUs (AMD EPYC), summing to 52 s.", "r²SCAN single point with band energies (5 atoms, 450 k-points, bands at 656 k-points): 6 s on 16 vCPUs (AMD EPYC).", "BoltzTraP2, band interpolation and Boltzmann transport, 3 runs (5 atoms): from 3 s (1 band, 94 irreducible k-points) to 5 s (2 bands, 656 irreducible k-points) on 4 vCPUs (AMD EPYC), summing to 11 s.", "Together these used 5.8 vCPU-minutes."]}}